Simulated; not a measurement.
{"formula": "La2RuSe", "space_group": "P4mm", "property": "relaxed structure and formation energy", "method": {"name": "r²SCAN+rVV10", "program": "dft"}, "notes": ["A learned potential took the relaxation's first steps, and DFT finished it. No distortion of lower symmetry was looked for, except any that an order of spins or orbitals brings, so the crystal may be unstable against one.", "The hull is built from a list of measured and predicted phases of these elements, in the same method. Most of those were relaxed by a learned potential and then loosely by DFT, which in a few left the potential's cell as it was.", "In our tests the cohesive energies of 22 transition metals missed by 0.4 eV per atom on average, and a compound carries its elements' errors in proportion.", "The states at the Fermi level are averaged over about 0.1 eV.", "A label such as La1 counts that element's sites, in the structure's order.", "The formation energy is relative to double hcp La, hcp Ru and trigonal Se.", "Our list of phases has no other structure of this formula, so none was compared."], "values": {"formation_energy_eV_per_atom": -1.172, "energy_above_hull_meV_per_atom": 76, "cohesive_energy_eV_per_atom": 5.64, "band_gap_eV": 0.0, "states_at_fermi_level_per_eV_per_atom": 0.22, "unenhanced_sommerfeld_coefficient_mJ_per_K2_per_mol_of_atoms": 0.52, "density_g_per_cm3": 6.89, "volume_Å3_per_atom": 27.6, "magnetic_order": "none", "dimensions_of_bonding": 3, "is_polar": true, "nearest_neighbours_Å": {"La–Ru": 2.34, "La–Se": 2.99}, "neighbours": {"La1": "1 Ru at 2.34 Å and 4 Se at 3.06 Å", "La2": "2 Se at 2.99 and 3.03 Å and 4 Ru at 3.04 Å", "Ru": "5 La (1 at 2.34 and 4 at 3.04 Å) [square pyramid]", "Se": "6 La (1 at 2.99, 1 at 3.03 and 4 at 3.06 Å) [SeLa₆ octahedron, angles 82 to 98°]"}, "shortest_distances_of_other_pairs_Å": {"La–La": 3.98}, "lowest_mixture_of_other_formulas": [{"formula": "LaSe", "space_group": "Fm-3m", "share_of_atoms": 0.5, "formation_energy_eV_per_atom": -2.274, "structure_is_from": "the Materials Project"}, {"formula": "La2Ru", "space_group": "Pnma", "share_of_atoms": 0.375, "formation_energy_eV_per_atom": -0.296, "structure_is_from": "OQMD"}, {"formula": "Ru", "share_of_atoms": 0.125}], "energy_above_that_mixture_meV_per_atom": 76}, "structure": {"cell": {"a": 4.282, "c": 6.023}, "sites": [["La", "1a", 0, 0, 0], ["La", "1b", 0.5, 0.5, 0.4291], ["Ru", "1a", 0, 0, 0.3891], ["Se", "1b", 0.5, 0.5, 0.9261]], "relaxed_in": "r²SCAN+rVV10", "before_relaxation": {"source": "a calculated one from the Alexandria database", "space_group": "P4mm", "cell": {"a": 4.302, "c": 6.053}, "sites": [["La", "1a", 0, 0, 0], ["La", "1b", 0.5, 0.5, 0.4339], ["Ru", "1a", 0, 0, 0.3989], ["Se", "1b", 0.5, 0.5, 0.9317]]}}, "notes_on_the_results": {"notes": ["Through its 4 Se, La1 shares edges with 4 La, and corners with 12 La (La–Se–La 82 to 163°). Through its 2 Se, La2 shares corners with 10 La (La–Se–La 82 to 180°). That count leaves out Ru.", "No lower state came from starting with parallel spins.", "It has no gap, as the valence and conduction bands overlap, by at least 0.37 eV."], "on_the_method": {"known_error": "On compounds with a large volume per atom in our tests, it missed measured formation enthalpies by 0.06 eV per atom and volumes by 1.7% on average. Its competing phases and elements may have used any of our builds. Put on one zero, their energies agreed within 0.13 meV per atom in nine of ten, but about one magnetic run in fifty ended in another state."}}, "run_times": {"relaxation_and_ground_state": ["The learned potential PET-MAD, first guess at the structure, which DFT may not use (4 atoms): 12 s on 4 vCPUs (AMD EPYC).", "r²SCAN+rVV10 single point, 4 runs (4 atoms): from 7 s (256 k-points, light settings) to 16 s (256 k-points, spin-polarised, light settings) on 4 vCPUs, summing to 49 s.", "r²SCAN+rVV10 relaxation (4 atoms, 360 k-points, 6 steps): 22 s on 4 vCPUs (Intel Xeon).", "r²SCAN+rVV10 relaxation (4 atoms, 1,936 k-points, 4 steps): 17 s on 16 vCPUs (AMD EPYC).", "r²SCAN+rVV10 single point with band energies, 3 runs (4 atoms, 392 k-points): from 9 s (bands at 27 k-points) to 14 s (bands at 193 k-points) on 4 vCPUs, summing to 35 s.", "r²SCAN+rVV10 single point with band energies (4 atoms, 392 k-points, bands at 606 k-points): 10 s on 16 vCPUs (AMD EPYC).", "Together these used 15 vCPU-minutes."]}}